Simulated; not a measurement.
{"formula": "AlB2", "space_group": "P6/mmm", "property": "vacancy", "of": {"defect": "B vacancy", "charge": 0}, "method": {"name": "r²SCAN supercell, relaxed in a fixed cell", "program": "dft", "known_error": "In 25 pure metals the vacancy's energy was 0.3 eV from the measured one on average and up to 1.1 eV off; no alloy or metallic compound was checked, and of magnetic compounds only two oxides, whose O vacancies were 0.3 and 0.9 eV too high."}, "notes": ["It is in a supercell of 81 atoms that repeats every 9.6 Å.", "Its cell was run without spin, so no moment was looked for. The defect shifts the Fermi level of so small a cell, so the energy can lie 0.5 eV above a lone defect's.", "In the compound the chemical potential of B is at most its element's, and wherever it is lower, the vacancy costs less by as much."], "values": {"formation_energy_with_its_atom_put_in_its_element_eV": 1.55, "the_same_with_no_atom_moved_eV": 2.61, "element_as": "α-rhombohedral B (space group R-3m)", "change_of_net_moment_muB": null}, "structure": {"cell": {"a": 2.993, "c": 3.269}, "sites": [["Al", "1a", 0, 0, 0], ["B", "2d", "1/3", "2/3", 0.5]], "relaxed_in": "r²SCAN", "starting_structure": "a calculated one from the Materials Project"}, "ground_state": {"method": "r²SCAN", "program": "dft", "energy_above_hull_meV_per_atom": 18, "magnetic_order": "none"}, "notes_on_the_results": {"notes": ["Relaxing moves the nearest atoms: 3 B by 0.08 Å outwards on average.", "A learned potential (PET-OMat) gave DFT its first guess, and found no other low minimum by pushing the atoms around this vacancy."]}, "run_times": {"this_property": ["The learned potential PET-OMat, relaxations of a supercell with a vacancy (80 atoms, 1 defect position): 31 s on 16 vCPUs (AMD EPYC).", "r²SCAN relaxation in a fixed cell, 2 runs (3×3×3 k-mesh): 19 s (80 atoms, 5 steps) and 19 s (81 atoms, 4 steps) on 16 vCPUs (AMD EPYC).", "r²SCAN single point, 3 runs: from 15 s (3 atoms, 5,832 k-points) to 53 s (80 atoms, 6×6×6 k-mesh) on 16 vCPUs, summing to 83 s.", "r²SCAN single point (3 atoms, 729 k-points): 6 s on 4 vCPUs (AMD EPYC).", "Together these used 41 vCPU-minutes.", "Its runs, timed or not, include those on the perfect crystal, but not any shared ones behind its element's energy."]}}